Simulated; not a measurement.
{"formula": "KMnH2BP2O9", "space_group": "P2_1/c", "property": "effective masses", "method": {"name": "r²SCAN+U without spin–orbit coupling or phonons, as the bare bands' conductivity masses, averaged over each edge's carriers at 300 K", "program": "The DFT code and BoltzTraP2 26.3.1"}, "notes": ["A carrier's mass is the harmonic mean over directions.", "The distance to the next band is the least at one k-point, among the states within 0.1 eV of the edge.", "The moments are held in their order, which a real crystal may have lost at 300 K. Another order, even of nearly the same energy, can halve or double a heavy mass.", "Values are capped at 50 mₑ. A heavier mass is only rough, and the interpolation's noise can make it far too light.", "These masses can depend strongly on the U, and with the same U two codes differed by a quarter in one of our tests. Real carriers in such a crystal may hop as small polarons, which are left out.", "The remaining notes are on the crystal's structure and ground state.", "In our tests on oxides of divalent Mn or Ni, the gap in r²SCAN with a U was mostly too narrow, by up to 1.8 eV.", "r²SCAN+U can choose the wrong magnetic order, or give one to a crystal that really has none."], "caution": "Some of these results are doubtful; see the notes after them.", "structure": {"cell": {"a": 6.66, "b": 12.081, "c": 9.802, "beta": 109.12}, "sites": [["K", "4e", 0.1561, 0.1693, 0.1227], ["Mn", "4e", 0.3928, 0.0848, 0.5919], ["H", "4e", 0.227, 0.675, 0.7165], ["H", "4e", 0.3656, 0.6238, 0.2045], ["B", "4e", 0.2724, 0.5341, 0.3464], ["P", "4e", 0.0663, 0.5723, 0.8326], ["P", "4e", 0.5015, 0.6651, 0.566], ["O", "4e", 0.0435, 0.5287, 0.2635], ["O", "4e", 0.0701, 0.1145, 0.5829], ["O", "4e", 0.0835, 0.6687, 0.7281], ["O", "4e", 0.2908, 0.5344, 0.9181], ["O", "4e", 0.2891, 0.6245, 0.4511], ["O", "4e", 0.3326, 0.0714, 0.9224], ["O", "4e", 0.402, 0.5536, 0.2536], ["O", "4e", 0.4136, 0.2323, 0.4819], ["O", "4e", 0.4615, 0.6813, 0.7093]], "relaxed_in": "r²SCAN+U (U = 1.7 eV on Mn)", "starting_structure": "a calculated one from the Materials Project"}, "values": {"electron_mass_mₑ": 0.55, "electron_masses_by_direction_mₑ": {"along b": 0.54, "at 7° from c": 0.56, "at 7° from the normal to the bc plane": 0.57}, "electron_density_of_states_mass_mₑ": 0.55, "effective_density_of_conduction_states_at_300_K_per_cm3": 1e+19, "distance_to_the_next_conduction_band_of_its_spin_eV": 0.48, "hole_mass_mₑ": "over 50", "hole_masses_by_direction_mₑ": {"at 3° from the normal to the bc plane": "over 50", "along b": "over 50", "at 3° from c": "over 50"}, "hole_density_of_states_mass_mₑ": 18, "effective_density_of_valence_states_at_300_K_per_cm3": 2e+21, "distance_to_the_next_valence_band_of_its_spin_eV": 0.0}, "ground_state": {"method": "r²SCAN+U", "program": "dft", "energy_above_hull_meV_per_atom": 0, "magnetic_order": "antiferromagnetic"}, "notes_on_the_results": {"notes": ["Holes: 250 mₑ at 3° from the normal to the bc plane, 390 along b and 630 at 3° from c, with a harmonic mean of 370. Their density-of-states mass, with all bands and valleys, is 18.3 mₑ. At the edge's own wavevector, the next band of its spin lies 0.02 eV lower. Among the states within 0.1 eV of the edge, that vertical distance falls to zero.", "The magnetic cell is twice as large as the crystal's primitive cell. That folds the bands, so the next band can be the same one, brought from another wavevector."], "on_the_method": {"known_error": "We have no test on magnets or on bands as narrow as its holes', whose masses depend strongly on the functional and the U, and whose real carriers often hop as small polarons."}}, "run_times": {"this_property": ["r²SCAN+U single point with band energies, 8 runs (128 atoms, 24 k-points, spin-polarised): from 67 s (bands at 1 k-point) to 13 min (bands at 160 k-points) on 16 vCPUs (AMD EPYC), summing to 68 min.", "BoltzTraP2, band interpolation and Boltzmann transport (128 atoms, 20 bands, 234 irreducible k-points): 4 s on 4 vCPUs (AMD EPYC).", "Together these used 18 vCPU-hours."]}}